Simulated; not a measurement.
{"formula": "Mg2Ga2SeS4", "space_group": "P-3m1", "property": "point defect", "of": {"defect": "Se vacancy"}, "method": {"name": "HSE06 supercell at one k-point, with the atoms held where r²SCAN+rVV10 left them after a search in PBEsol, and corrected for its size", "program": "VASP 6.6.1, with our DFT code for the band gap and the permittivities, and pydefect 0.10.1 for the correction", "known_error": "Seven anion vacancies' levels were 0.5 eV from measured ones on average."}, "notes": ["Charges from +2 to 0 were calculated, in a supercell of 63 atoms whose images lie 9.9 Å apart. There, at one mean-value k-point, away from Γ, VASP relaxed six defect structures with PBEsol, and then, with r²SCAN+rVV10, the best at each charge that the defect held. A relaxation stops, often at its first step in the second functional, once it is predicted to gain under 4 meV more in the first or 8 meV in the second, and that gain is counted. One that runs out of steps may have up to 50 meV left. The size correction (after Kumagai and Oba) uses a static permittivity of 7.3 to 10.8 by axis.", "A shallow level's depth isn't the hybrid's own, since the model takes its mass and permittivity from the study in r²SCAN."], "caution": "Some of these results are doubtful; see the notes after them.", "structure": {"cell": {"a": 3.734, "c": 15.343}, "sites": [["Mg", "2d", "1/3", "2/3", 0.1056], ["Ga", "2d", "1/3", "2/3", 0.6661], ["Se", "1a", 0, 0, 0], ["S", "2d", "1/3", "2/3", 0.3971], ["S", "2d", "1/3", "2/3", 0.8084]], "relaxed_in": "r²SCAN+rVV10", "starting_structure": "a calculated one, made by putting other elements into a structure from the Materials Project or the Crystallography Open Database and relaxing it with the learned potential PET-OMat"}, "values": {"host_band_gap_eV": 1.34, "stable_charges": [2, 1, 0], "further_charges_may_be_stable": true, "transition_levels": [{"charges": "+2/+1", "above_valence_band_eV": 1.2, "below_conduction_band_eV": 0.14, "kind": "shallow donor"}, {"charges": "+1/0", "above_valence_band_eV": 1.31, "below_conduction_band_eV": 0.03, "kind": "shallow donor"}]}, "ground_state": {"method": "r²SCAN+rVV10", "program": "our DFT code", "energy_above_hull_meV_per_atom": 42, "magnetic_order": "none"}, "notes_on_the_results": {"notes": ["VASP then ran HSE06 on two of the defect's structures and on the perfect cell, with the atoms held. Those are the states that were stable in r²SCAN or might become so, and the hybrid hasn't tested any other charge. The valence-band top is the perfect cell's highest level, moved by r²SCAN's step from its k-point to the true top, and the gap of 1.3 eV is HSE06's by our DFT code.", "As the Fermi level rises through the gap, the defect's charge goes from +2 to +1, then 0. (+2/+1) is shallow: no deeper state of its electron was found, and a hydrogen-like model with a calculated band mass of 0.23 free-electron masses binds it by roughly 0.14 eV. (+1/0) is shallow: no deeper state of its electron was found, and a hydrogen-like model with a calculated band mass of 0.23 free-electron masses binds it by roughly 0.034 eV. No negative state was found to be stable in the gap.", "Counting from the valence-band top, the study from r²SCAN+rVV10's energies, in the same gap, has (+2/+1) shallow, about 0.14 eV from the conduction-band bottom by a hydrogen-like model; (+1/0) shallow, about 0.034 eV from the conduction-band bottom by a hydrogen-like model.", "At a charge of +2, its 6 nearest Mg (at first 2.70 Å away) move about 0.3 Å outwards.", "In HSE06 some of the charge is in a band at a charge of +1, so that state is left out.", "No run was made at a negative charge, since the search stops where PBEsol shows no level of the defect's own for more electrons, so such a state isn't ruled out.", "These further numbers aren't settled. A state at a charge of +1 isn't counted, since some of the charge is in a band. If it is counted, then by HSE06's own states, at +2 and +1, (+2/+1) lies 0.62 eV inside the conduction band. The energy of so spread an electron depends on the cell. At its one k-point, the perfect crystal's lowest empty level lies 0.89 eV above the conduction-band bottom, and the electron gains up to 0.10 eV by exchange with itself.", "The remaining notes are on the crystal's structure and ground state.", "At its size, the gap in r²SCAN+rVV10 is typically 20 to 40% too narrow, by our tests, and can be under half the real one."]}, "run_times": {"this_property": ["Our DFT code, r²SCAN single point (9 atoms, 72 k-points): 4 s on 4 vCPUs (Intel Xeon 6975P-C).", "Our DFT code, r²SCAN single point (9 atoms, 300 k-points): 3 s on 16 vCPUs (AMD EPYC).", "Our DFT code, r²SCAN single point with band energies, 3 runs (9 atoms, 144 k-points): from 10 s (bands at 4 k-points) to 38 s (bands at 95 k-points) on 4 vCPUs, summing to 61 s.", "Our DFT code, HSE06 single point (9 atoms, 98 k-points): 23 s on 16 vCPUs (Intel Xeon).", "Our DFT code, r²SCAN DFPT Γ-point phonons, permittivity and Born charges with their ground state (9 atoms, 144 k-points, 432-point k-mesh for the density and further k-points of its own for the field's response): 3.1 min on 4 vCPUs (Intel Xeon 6975P-C).", "pydefect, finite-size charge corrections, 9 runs: 2 to 4 s each on 4 vCPUs, summing to 23 s.", "Its runs, timed or not, include those on the perfect crystal, and the semilocal search for the defect's structures."]}}